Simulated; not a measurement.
{"formula": "Ag2Zn5Ga", "space_group": "I4mm", "property": "Bader charges", "method": {"name": "r²SCAN, with Bader's analysis of the density", "program": "our DFT code", "known_error": "In our tests on over 100 crystals, our DFT code's and VASP's mean charges of an element differed by 0.01 e in the median, and by about 0.3 e at most, in perchlorates, where our DFT code's match a calculation with all the electrons."}, "notes": ["Sites are numbered by element in the order of the structure's list, and are given only where an element's atoms differ by 0.05 e or more.", "A Bader charge is not an oxidation state: in a salt it's usually smaller, and in an alloy it also counts how the atoms share the space.", "Our own script averages the atoms' charges, and gives any maximum of the density on a bond between two like atoms of a non-metal or metalloid to those atoms.", "Electrons between the atoms, as in an electride, count as an atom's unless the density has a maximum there."], "values": {"mean_charges_e": {"Ag": -0.29, "Zn": 0.15, "Ga": -0.15}, "charges_of_unlike_sites_e": {"Zn1": 0.02, "Zn2": 0.18}, "mean_basin_volumes_Å3": {"Ag": 18.0, "Zn": 13.9, "Ga": 16.7}}, "structure": {"cell": {"a": 6.176, "c": 6.418}, "sites": [["Ag", "4b", 0, 0.5, 0], ["Zn", "2a", 0, 0, 0.0473], ["Zn", "8c", 0.2197, 0.2197, 0.7507], ["Ga", "2a", 0, 0, 0.451]], "relaxed_in": "r²SCAN", "starting_structure": "a calculated one from the Alexandria database"}, "ground_state": {"method": "r²SCAN", "program": "our DFT code", "energy_above_hull_meV_per_atom": 86, "magnetic_order": "none"}, "run_times": {"this_property": ["Our DFT code, r²SCAN single point with Bader charges (8 atoms, 9×9×9 k-mesh): 43 s on 4 vCPUs (Intel Xeon)."]}}